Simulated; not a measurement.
{"formula": "VCrB", "space_group": "Pnma", "property": "electric field gradients and quadrupole couplings", "method": {"name": "r²SCAN", "program": "dft", "known_error": "In our tests on 74 crystals, 83 quadrupole couplings of various elements lay typically 10% from the measured ones, and within 25% four times in five, though small ones can be far off."}, "notes": ["The gradients are for atoms at rest. Vzz is the tensor's principal value of largest size. A coupling is the size of eQVzz/h, for the isotope's tabulated quadrupole moment Q (Stone, IAEA, INDC(NDS)-0833, 2021).", "The remaining notes are on the crystal's structure and ground state.", "r²SCAN puts the magnetic metals Cr, Fe and Co too low in energy beside many of their compounds, so one that has been made can seem unstable, most of all where that element is among its competing phases."], "caution": "Some of these results are doubtful; see the notes after them.", "structure": {"cell": {"a": 5.732, "b": 2.963, "c": 6.965}, "sites": [["V", "4c", 0.0374, 0.25, 0.1697], ["Cr", "4c", 0.1397, 0.25, 0.5593], ["B", "4c", 0.2571, 0.25, 0.8587]], "relaxed_in": "r²SCAN", "starting_structure": "a calculated one from the Open Quantum Materials Database"}, "values": {"sites": {"V": {"Vzz_1e21_V_per_m2": 0.74, "asymmetry": 0.21, "isotope": "51V", "quadrupole_coupling_size_MHz": 0.932, "highest_NQR_line_MHz": 0.199}, "Cr": {"Vzz_1e21_V_per_m2": 2.37, "asymmetry": 0.68, "isotope": "53Cr", "quadrupole_coupling_size_MHz": 8.6, "highest_NQR_line_MHz": 4.62}, "B": {"Vzz_1e21_V_per_m2": -0.43, "asymmetry": 0.02, "Vzz_axis": "at 45° to its shortest bond (to Cr)", "isotope": "11B", "quadrupole_coupling_size_MHz": 0.421, "highest_NQR_line_MHz": 0.21}}}, "ground_state": {"method": "r²SCAN", "program": "dft", "energy_above_hull_meV_per_atom": 117, "magnetic_order": "none"}, "notes_on_the_results": {"notes": ["Among the atoms of B, Vzz lies along 2 different directions.", "By Löwdin's projections, B's p orbital along the axis of Vzz holds 0.99 electrons, and the two across it 0.92 each on average. These counts move charge from anions to cations, so they compare only between sites with like neighbours, and to about 0.03 electron. In our tests an imbalance of under 0.2 electron followed the gradient poorly.", "At V and Cr, a coarser mesh of k-points may change the gradient by up to a quarter, or by 0.04 × 10²¹ V/m² where it is small.", "The remaining notes are on the crystal's structure and ground state.", "Another structure of this formula, one from Alexandria in space group Cmcm, lies 36 meV per atom below the crystal."]}, "run_times": {"this_property": ["r²SCAN single point with electric field gradients (12 atoms, 1,568 k-points): 14 s on 16 vCPUs (AMD EPYC).", "r²SCAN single point with electric field gradients (12 atoms, 720 k-points): 26 s on 4 vCPUs (AMD EPYC).", "r²SCAN single point (12 atoms, 720 k-points): 34 s on 4 vCPUs (AMD EPYC).", "Together these used 7.7 vCPU-minutes."]}}